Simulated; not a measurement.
{"formula": "La2Zn17", "space_group": "R-3m", "property": "Seebeck coefficient against doping and temperature", "of": {"carriers": "holes"}, "method": {"name": "Boltzmann equation at a constant relaxation time, on r²SCAN's bands with spin–orbit coupling", "program": "The DFT code and BoltzTraP2 26.3.1", "known_error": "In our tests on six undoped semimetals at 300 K, it had the wrong sign in four, and missed the measured coefficients by 9 to 177 μV/K. In later tests with the DFT code on ScAs and WSi₂, whose bands overlap by over 1 eV, it had the right signs, and missed their small coefficients by up to 7 μV/K. Our only test on a doped crystal whose bands overlap by over 0.1 eV in r²SCAN was Cu₃SbSe₄, which is really a semiconductor, and there it missed measured coefficients by up to 340 μV/K."}, "notes": ["Each mass is that of one parabolic band with as many holes and the same conductivity or Seebeck coefficient. Those are of the holes alone, and count the undoped crystal's own among them.", "The values without an axis are for grains of all orientations side by side.", "While one sign of carrier conducts, the coefficient depends on how the relaxation time changes with energy, and not on its length. The second set of values has scattering in proportion to the density of states, which in doped crystals missed measurements by more, nearly always falling short, and sometimes had the wrong sign. Among undoped semimetals it had the measured sign in CoSi, NbP, NbAs, TaAs and ScAs, but on r²SCAN's bands not in Fe₂VAl.", "Doping only moves the Fermi level in the static crystal's bands, which is crude at 10²¹ per cm³. Phonon drag and polarons are left out, and whether the crystal can be so doped or so heated isn't calculated."], "caution": "Some of these results are doubtful; see the notes after them.", "values": {"seebeck_coefficient_microvolt_per_K": null}, "structure": {"cell": {"a": 9.018, "c": 13.173}, "sites": [["La", "6c", 0, 0, 0.3369], ["Zn", "6c", 0, 0, 0.0978], ["Zn", "9d", 0.5, 0, 0.5], ["Zn", "18f", 0.2886, 0, 0], ["Zn", "18h", 0.1642, 0.8358, 0.4886]], "relaxed_in": "r²SCAN", "starting_structure": "a measured one from the Crystallography Open Database"}, "ground_state": {"method": "r²SCAN", "program": "dft", "energy_above_hull_meV_per_atom": 0, "magnetic_order": "none"}, "notes_on_the_results": {"notes": ["The interpolation misses further points by about 18 meV, which is more than our check allows. So the figures are only a guide, and aren't counted as this crystal's values.", "The undoped crystal's own electrons and holes change the coefficient by 10 μV/K or more up to 10²¹ per cm³ at 300 K, up to 10²¹ at 600 K and up to 10²¹ at 900 K, and the second set's often at heavier doping and lower temperature too. Those values, of which some even have their sign reversed, hang on the overlap, and on giving electrons and holes the same relaxation time. r²SCAN can close a real gap.", "The bands have an overlap of 0.96 eV, against an overlap of 0.79 eV without spin–orbit coupling. A narrow gap or an overlap can change much with the method, and these results with it. r²SCAN puts empty f bands too low and filled ones too high, so these results would be unreliable if the narrow f bands of La lay near a band edge, which this calculation doesn't tell.", "Within 0.3 eV of their top, the valence bands have maxima at a point near k = (0, 0, 0.65) (2 valleys) and at a point near k = (0.28, 0.4, 0.38) (12 valleys, 0.10 eV lower). Here k is in the reciprocal axes of the conventional cell. Valleys with a barrier of under 15 meV between them count as one.", "BoltzTraP2 interpolated the bands from 642 k-points that symmetry leaves distinct, and misses further points in and around the overlap by about 18 meV.", "If the real crystal has a gap, even HSE06 may leave it too narrow or closed, since the structure was relaxed without one, which can move the bonds that set it.", "The undoped values hang on the overlap, and the coefficient above all on the assumption that electrons and holes have the same relaxation time.", "No doping that was calculated gives the coefficient the carriers' own sign, so they have no power factor."]}, "run_times": {"this_property": ["r²SCAN+SOC single point with band energies, 6 runs (19 atoms, 175 k-points): from 28 s (bands at 19 k-points) to 99 s (bands at 133 k-points) on 16 vCPUs (AMD EPYC), summing to 7.3 min.", "BoltzTraP2, band interpolation and Boltzmann transport (19 atoms, 17 bands, 642 irreducible k-points): 15 s on 4 vCPUs (AMD EPYC).", "BoltzTraP2, band interpolation and search for valleys (19 atoms, 17 bands, 642 irreducible k-points): 8 s on 4 vCPUs (AMD EPYC).", "Together these used 2.0 vCPU-hours."]}}